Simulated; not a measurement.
{"formula": "KBPO4F", "space_group": "Cc", "property": "Raman spectrum", "method": {"name": "harmonic modes at Γ, from force constants, Born charges and Raman tensors by perturbation theory in r²SCAN, with Placzek's formula for a powder's areas at 532 nm and 300 K, off resonance", "program": "Our DFT code, with our own scripts for the modes, their symmetries and their areas", "known_error": "In our tests on 40 insulators, half of 110 measured Raman lines were met within 1.4%, and nine in ten within 7%; the line of largest area was the one that is measured strongest in 8 of 10 crystals (whose spectra we took from memory), and no efficiency was set against a measured one."}, "notes": ["Strongest means of largest area. Widths aren't calculated, and a narrow line may stand taller.", "Only a few kinds of bond are examined in naming a mode's motion, so it may also stretch others.", "Stability away from Γ wasn't calculated.", "The remaining notes are on the crystal's structure and ground state.", "The gap in r²SCAN is typically 20 to 30% too narrow, by our tests."], "values": {"lines_allowed_by_symmetry": 45, "strongest_line_cm-1": 587, "strongest_line_percent_of_area": 21, "strongest_line_efficiency_1e-9_per_cm_per_sr": 14, "total_efficiency_1e-9_per_cm_per_sr": 68, "lines": [{"frequency_cm-1": 58, "symmetry": "A′", "area_percent_of_strongest": 6, "kinetic_energy_and_motion": "O 53%, P 25%"}, {"frequency_cm-1": 59, "symmetry": "A″", "area_percent_of_strongest": 5, "kinetic_energy_and_motion": "O 52%, P 25%"}, {"frequency_cm-1": 88, "symmetry": "A″", "area_percent_of_strongest": "<1", "kinetic_energy_and_motion": "K 53%, O 26%"}, {"frequency_cm-1": 91, "symmetry": "A″", "area_percent_of_strongest": "<1", "kinetic_energy_and_motion": "K 42%, O 30%"}, {"frequency_cm-1": 93, "symmetry": "A′", "area_percent_of_strongest": 2, "kinetic_energy_and_motion": "K 93%"}, {"frequency_cm-1": 110, "symmetry": "A′", "area_percent_of_strongest": 2, "kinetic_energy_and_motion": "K 76%, O 16%"}, {"frequency_cm-1": 113, "symmetry": "A″", "area_percent_of_strongest": 2, "kinetic_energy_and_motion": "K 74%, O 17%"}, {"frequency_cm-1": 146, "symmetry": "A′", "area_percent_of_strongest": 3, "kinetic_energy_and_motion": "K 48%, O 32%, F 15%"}, {"frequency_cm-1": 157, "symmetry": "A″", "area_percent_of_strongest": 1, "kinetic_energy_and_motion": "O 42%, F 39%, K 18%"}, {"frequency_cm-1": 163, "symmetry": "A′", "area_percent_of_strongest": 5, "kinetic_energy_and_motion": "O 45%, F 28%, K 26%"}, {"frequency_cm-1": 164, "symmetry": "A″", "area_percent_of_strongest": 3, "kinetic_energy_and_motion": "O 47%, K 42%"}, {"frequency_cm-1": 176, "symmetry": "A′", "area_percent_of_strongest": 8, "kinetic_energy_and_motion": "O 70%, F 21%"}, {"frequency_cm-1": 183, "symmetry": "A″", "area_percent_of_strongest": 6, "kinetic_energy_and_motion": "O 44%, K 43%"}, {"frequency_cm-1": 260, "symmetry": "A′", "area_percent_of_strongest": 8, "kinetic_energy_and_motion": "O 50%, F 44%"}, {"frequency_cm-1": 261, "symmetry": "A″", "area_percent_of_strongest": 26, "kinetic_energy_and_motion": "O 50%, F 46%"}, {"frequency_cm-1": 310, "symmetry": "A″", "area_percent_of_strongest": 12, "kinetic_energy_and_motion": "O 55%, F 41%"}, {"frequency_cm-1": 311, "symmetry": "A′", "area_percent_of_strongest": 18, "kinetic_energy_and_motion": "O 55%, F 40%"}, {"frequency_cm-1": 345, "symmetry": "A′", "area_percent_of_strongest": 32, "kinetic_energy_and_motion": "O 75%, F 17%"}, {"frequency_cm-1": 345, "symmetry": "A″", "area_percent_of_strongest": 11, "kinetic_energy_and_motion": "O 75%, F 17%"}, {"frequency_cm-1": 446, "symmetry": "A″", "area_percent_of_strongest": 6, "kinetic_energy_and_motion": "O 90%"}, {"frequency_cm-1": 446, "symmetry": "A′", "area_percent_of_strongest": 6, "kinetic_energy_and_motion": "O 90%"}, {"frequency_cm-1": 513, "symmetry": "A′", "area_percent_of_strongest": 30, "kinetic_energy_and_motion": "O 33%, F 30%, P 29%"}, {"frequency_cm-1": 516, "symmetry": "A″", "area_percent_of_strongest": 7, "kinetic_energy_and_motion": "O 33%, F 30%, P 27%"}, {"frequency_cm-1": 552, "symmetry": "A′", "area_percent_of_strongest": 23, "kinetic_energy_and_motion": "O 59%, P 23%"}, {"frequency_cm-1": 553, "symmetry": "A″", "area_percent_of_strongest": 9, "kinetic_energy_and_motion": "O 60%, P 24%"}, {"frequency_cm-1": 587, "symmetry": "A′", "area_percent_of_strongest": 100, "kinetic_energy_and_motion": "O 84%"}, {"frequency_cm-1": 587, "symmetry": "A″", "area_percent_of_strongest": 32, "kinetic_energy_and_motion": "O 84%"}, {"frequency_cm-1": 621, "symmetry": "A′", "area_percent_of_strongest": 6, "kinetic_energy_and_motion": "O 65%, P 22%"}, {"frequency_cm-1": 622, "symmetry": "A″", "area_percent_of_strongest": 3, "kinetic_energy_and_motion": "O 66%, P 22%"}, {"frequency_cm-1": 631, "symmetry": "A′", "area_percent_of_strongest": 8, "kinetic_energy_and_motion": "O 61%"}, {"frequency_cm-1": 631, "symmetry": "A″", "area_percent_of_strongest": 3, "kinetic_energy_and_motion": "O 61%"}, {"frequency_cm-1": 941, "symmetry": "A′", "area_percent_of_strongest": "<1", "kinetic_energy_and_motion": "B 77%; stretches B–O"}, {"frequency_cm-1": 941, "symmetry": "A″", "area_percent_of_strongest": 1, "kinetic_energy_and_motion": "B 77%; stretches B–O"}, {"frequency_cm-1": 952, "symmetry": "A′", "area_percent_of_strongest": 7, "kinetic_energy_and_motion": "B 66%"}, {"frequency_cm-1": 953, "symmetry": "A″", "area_percent_of_strongest": 5, "kinetic_energy_and_motion": "B 66%, P 16%"}, {"frequency_cm-1": 972, "symmetry": "A′", "area_percent_of_strongest": 4, "kinetic_energy_and_motion": "O 65%, P 19%"}, {"frequency_cm-1": 973, "symmetry": "A″", "area_percent_of_strongest": 2, "kinetic_energy_and_motion": "O 71%, P 24%"}, {"frequency_cm-1": 986, "symmetry": "A′", "area_percent_of_strongest": 9, "kinetic_energy_and_motion": "B 48%, O 37%"}, {"frequency_cm-1": 998, "symmetry": "A″", "area_percent_of_strongest": 3, "kinetic_energy_and_motion": "O 71%, B 18%; stretches B–O"}, {"frequency_cm-1": 1001, "symmetry": "A′", "area_percent_of_strongest": 2, "kinetic_energy_and_motion": "O 72%, P 18%"}, {"frequency_cm-1": 1020, "symmetry": "A″", "area_percent_of_strongest": 3, "kinetic_energy_and_motion": "O 53%, B 27%"}, {"frequency_cm-1": 1099, "symmetry": "A′", "area_percent_of_strongest": 24, "kinetic_energy_and_motion": "O 79%, B 21%"}, {"frequency_cm-1": 1122, "symmetry": "A″", "area_percent_of_strongest": 2, "kinetic_energy_and_motion": "O 60%, B 35%"}, {"frequency_cm-1": 1234, "symmetry": "A′", "area_percent_of_strongest": 24, "kinetic_energy_and_motion": "O 57%, P 42%"}, {"frequency_cm-1": 1292, "symmetry": "A″", "area_percent_of_strongest": "<1", "kinetic_energy_and_motion": "O 55%, P 41%"}], "optical_modes_by_where_symmetry_allows_them": {"Raman and infrared": "22A′ + 23A″"}, "mean_electronic_permittivity": 2.24}, "structure": {"cell": {"a": 4.303, "b": 7.906, "c": 12.104, "beta": 90.33}, "sites": [["K", "4a", 0, 0.1511, 0], ["B", "4a", 0.096, 0.1602, 0.6992], ["P", "4a", 0.089, 0.4832, 0.7798], ["O", "4a", 0.2401, 0.3203, 0.7312], ["O", "4a", 0.3383, 0.0315, 0.6915], ["O", "4a", 0.3538, 0.3824, 0.2774], ["O", "4a", 0.4724, 0.0308, 0.3946], ["F", "4a", 0.4706, 0.3261, 0.0907]], "relaxed_in": "r²SCAN", "starting_structure": "a calculated one from the Materials Cloud three-dimensional crystals database, as copied in the data set Massive Atomic Diversity"}, "ground_state": {"method": "r²SCAN", "program": "our DFT code", "energy_above_hull_meV_per_atom": 0, "magnetic_order": "none"}, "notes_on_the_results": {"notes": ["A spectrum might not resolve the strongest and the line at 587.4 cm⁻¹. As one line, they would have an efficiency of 19.0 × 10⁻⁹ per cm and steradian, but only vibrations that symmetry makes equal count as one line here.", "In the vibration at 587 cm⁻¹, with the largest move of an atom taken as 0.1 Å, the first-order changes of length include +0.03 to +0.05 Å for B–O (1.45 to 1.46 Å long), +0.01 to +0.04 Å for P–O (1.48 to 1.56 Å long, and changing most at 1.56), −0.02 to 0.00 Å for K–F (2.68 to 2.89 Å long, and changing most at 2.89) and −0.08 to −0.01 Å for K–O (2.78 to 3.09 Å long, and changing most at 2.78).", "For the three strongest lines, the sites with at least 15% of the kinetic energy are: O2 (40%) and O3 (33%) in the A′ line at 587 cm⁻¹; O2 (39%) and O3 (33%) in the A″ line at 587 cm⁻¹; O3 (25%), O4 (19%), O1 (18%) and F (17%) in the A′ line at 345 cm⁻¹. An element's sites are numbered in the structure's order.", "Polar modes are given at their transverse frequencies, with only the Raman area that is scattered within about 15 cm⁻¹ of those. Their longitudinal and oblique waves scatter at other frequencies, up to 1300 cm⁻¹, and are left out of the lines, the total and the shares.", "The remaining notes are on the crystal's structure and ground state.", "An estimate puts this formula's other structure higher. It rests on a stored DFT result in VASP's r²SCAN, shifted by a fit to the scale of our DFT code's r²SCAN. Only the shift depends on a structure that a learned potential relaxed."]}, "run_times": {"this_property": ["Our DFT code, r²SCAN DFPT Γ-point phonons, permittivity and Born charges with their ground state (16 atoms, 48 k-points, further k-points of its own for the field's response): 31 s on 16 vCPUs (AMD EPYC).", "Our DFT code, r²SCAN DFPT Raman tensors and χ⁽²⁾ with their ground state (16 atoms, 32 k-points, 50-point k-mesh for the density and further k-points of its own for the field's response): 29 s on 16 vCPUs (AMD EPYC).", "Together these used 16 vCPU-minutes."]}}